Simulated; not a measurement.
{"property": "adsorption energy", "adsorbate": "RuCp2", "adsorbate_name": "bis(cyclopentadienyl)ruthenium", "adsorbate_formula": "C10H10Ru", "surface": "Ru(0001), with a quarter layer of O in hcp hollows (2×2)", "series": ["Adsorption of compounds of Ru on Ru(0001), with a quarter layer of O in hcp hollows (2×2), changing the ligands", "Adsorption of the compounds MCp2 on Ru(0001), with a quarter layer of O in hcp hollows (2×2), changing the central atom M", "Adsorption of RuCp2 on metals with adsorbed O, changing the metal, with its usual cover of O", "Adsorption of RuCp2 on the metals, nitrides and oxides that meet in selective deposition, changing the surface", "Adsorption of RuCp2 on Ru(0001), changing how the surface is ended"], "definition": "The energy of the slab with one adsorbate, less those of the relaxed clean slab and the free adsorbate, so that a negative one means binding. It has no zero-point, thermal or spin–orbit term.", "method": "Plane-wave PAW DFT, with a dipole correction and Gaussian smearing of 0.2 eV, extrapolated to none. r²SCAN+rVV10 relaxed the slabs at a cutoff of 570 eV with a shifted 2×2 mesh, and their energies are single points with a shifted 3×3 mesh. rev-vdW-DF2 and vdW-DF2 each relaxed the lowest structure and its references again, with no search of its own (so a looser form may be lower in it) and with the slab scaled to its own lattice, at 510 eV (570 for vdW-DF2). The free adsorbate is in a box, at Γ with 0.01 eV of smearing, relaxed from a conformer that the learned potential OrbMol chose. The DFT code's cutoffs are the middle of a smooth edge, and its single points have its search for lower electronic states. The slab's runs have no spin, and that with the adsorbate was tested for a magnetic state.", "slab": "The slab was cut from the bulk crystal, with 4 atomic layers. The lowest 2 are held at the bulk's places. Its cell has 64 Ru and 4 O, and one adsorbate on one side, which is 0.99 per nm².", "search": "The learned potential PET-MAD with D3 and another learned potential proposed poses from 240 starts and 48 further moves. DFT took a few steps in 14 trials, and went on to relax 4. The search was for the whole molecule, and didn't look for its reactions, whose products may lie much lower. A further search with PET-MAD, from 80 more starts, let the molecule's ligands slip on its metal, and DFT's trials include its best whole poses. Starts were put in contact, so a barrier may lie between the gas and a structure here.", "known_errors": "This sort of face wasn't checked against measurements. On others r²SCAN+rVV10 mostly bound small adsorbates too strongly, with mean errors of 23% for atoms, radicals and CO on bare metals, 31% for other molecules there and 41% on bare conducting compounds. Against the RPA on its own structures, on Cu, Ru, Mo and TiN, r²SCAN+rVV10 bound molecules more strongly by 0.42 eV on average (44%, in 38 cases), and atoms and radicals by 0.45 eV (12%, in 17). rev-vdW-DF2 did so by 21% and 13%. In 70 random cases, two searches that were at least as thorough as this one differed by over 0.05 eV in five (by up to 1.2 eV, or about 50%), and in a sixth only one of them found a minimum with the molecule whole. So a lower structure is missed in a few per cent or more. In 25 cases, 1.3 to 2 times the area moved the energy by 0.02 eV on average (1%), and 0.19 at most. On ten metallic faces two more held layers moved CO's and O's energies by 0.06 eV on average (2%), and by 0.13 at most.", "adsorption_energy_eV": {"r²SCAN+rVV10": -1.08, "rev-vdW-DF2": -0.86, "vdW-DF2": -0.6}, "agreement": "The 3 functionals agree on the sign. They span 0.48 eV, or 44% of r²SCAN+rVV10's value.", "log10_of_the_desorption_rate_per_s": {"about": "Only an estimate, which takes the binding energy for the barrier. Its prefactor of 1e16 per second is assumed, and could be off by two or three powers of ten. Each 0.1 eV of error in the energy is about another, and r²SCAN+rVV10 mostly binds too strongly, so the true rate is probably higher, and may lie outside the range. A reaction may come first.", "150 °C": {"r²SCAN+rVV10": 3, "range_over_the_functionals": [3, 9]}, "300 °C": {"r²SCAN+rVV10": 7, "range_over_the_functionals": [7, 11]}}, "in_r²SCAN+rVV10": {"geometry": {"about": "A bond here is a distance within 0.4 Å of the sum of two covalent radii, or 0.3 Å with H.", "binding": "1 of its C is bonded to 1 Ru of the surface; 1 of its H is bonded to 1 Ru of the surface.", "bonds_to_the_surface": {"adsorbate C (which had bonds to 2 C, 1 H and 1 Ru) to surface Ru": {"ang": [2.37], "bond_index_ICOBI": [0.21]}, "adsorbate H (which had bonds to 1 C) to surface Ru": {"ang": [1.95], "bond_index_ICOBI": [0.08]}}, "height_of_its_lowest_C_over_the_outermost_O_ang": 1.18, "its_most_changed_bonds_free_and_adsorbed_ang": {"C–H": [[1.079, 1.137], [1.079, 1.082], [1.079, 1.079], [1.079, 1.079]], "Ru–C": [[2.177, 2.201], [2.177, 2.2], [2.178, 2.161], [2.177, 2.163]], "C–C": [[1.429, 1.446], [1.429, 1.446], [1.429, 1.421], [1.429, 1.421]]}, "largest_move_in_the_slab_but_for_H_ang": {"Ru": 0.05}, "shortest_distance_to_its_periodic_images_ang": 5.25}, "parts_of_the_energy_eV": {"straining_the_slab": 0.04, "straining_the_adsorbate": 0.39, "between_its_periodic_images_without_the_slab": -0.01, "joining_the_two_in_those_shapes": -1.5}, "rVV10's_term_within_the_whole_eV": -0.69, "bader_charges_e": {"net_on_the_adsorbate's_atoms": 0.11, "at_its_closest_bonds_before_and_after": {"adsorbate C (which had bonds to 2 C, 1 H and 1 Ru)": [-0.11, -0.26], "adsorbate H (which had bonds to 1 C)": [0.04, 0.06], "surface Ru": [-0.01, 0.06]}}, "dipole_of_the_free_adsorbate_debye": 0.0, "work_function_clean_and_covered_eV": [5.29, 4.11], "d_band_centre_of_the_clean_site_from_the_fermi_level_eV": {"Ru": -1.64}, "structure": {"about": "In Å, from the slab's nearest atom, with z along the outward normal.", "cell_ang": [[10.788, 0.0, 0.0], [-5.394, 9.343, 0.0], [0.0, 0.0, 28.0]], "adsorbate": ["Ru -0.02 -0.83 4.31", "C 0.70 1.25 4.27", "C -0.72 1.26 4.26", "C -1.17 0.55 3.11", "C 0.00 0.14 2.36", "C 1.16 0.54 3.12", "H 1.34 1.70 5.02", "H -1.36 1.72 5.00", "H -2.20 0.37 2.83", "H 0.00 -0.83 1.77", "H 2.19 0.35 2.85", "C -0.78 -1.91 6.03", "C 0.65 -1.90 6.07", "C 1.13 -2.58 4.91", "C -0.01 -3.01 4.16", "C -1.19 -2.59 4.85", "H -1.43 -1.48 6.77", "H 1.26 -1.47 6.85", "H 2.16 -2.74 4.64", "H 0.02 -3.53 3.21", "H -2.20 -2.76 4.52"], "nearest_atoms_of_the_slab": ["Ru 0.00 0.00 0.00", "O -2.69 -1.58 1.18", "O 2.70 -1.57 1.18", "Ru -1.27 -2.41 0.04", "Ru 1.28 -2.40 0.04", "Ru -2.71 0.07 0.03", "Ru 2.71 0.07 0.03", "O 0.01 3.11 1.17", "Ru 0.00 -4.60 0.05", "O 0.01 -6.24 1.19", "Ru -1.43 2.29 0.04", "Ru 1.44 2.29 0.05", "Ru -3.96 2.28 0.05", "Ru 3.97 2.28 0.05", "Ru 0.01 -1.59 -2.05"]}}, "as_the_other_functionals_relaxed_it": {"rev-vdW-DF2": {"lattice_longer_by_percent": 0.5, "bond_from_its_C_to_Ru_ang": 2.38}, "vdW-DF2": {"lattice_longer_by_percent": 3.6, "binding": "No atom of it is within bonding distance of the surface, and it has no ordinary hydrogen bond.", "distance_from_its_C_to_Ru_ang": 3.17}}, "orbital_levels_from_the_vacuum_eV": {"about": "An empty level within 1.2 eV of the vacuum is left out.", "r²SCAN+rVV10": {"free_adsorbate": {"highest_filled": -4.82}}}, "runs_below": "They are those on the slab with its adsorbate, and any that ran out of memory. The references' had like inputs, and are left out with their warnings. The first steps were stopped after six on purpose, which the DFT code can call a failure.", "run_times": ["relaxations with a learned potential, and not DFT (89 atoms): 34 s on one shared H100.", "search for poses with the learned potential PET-MAD-S 1.6.0 and D3, 2 runs (89 atoms): 1,456 to 1,473 s each on 16 vCPUs (AMD EPYC).", "r²SCAN+rVV10 first steps from several poses in the DFT code, 4 runs (89 atoms): 419 to 1,167 s each on 8 vCPUs (AMD EPYC).", "r²SCAN+rVV10 relaxation, 4 runs (89 atoms): 103 to 1,153 s each on 8 vCPUs (AMD EPYC).", "r²SCAN+rVV10 single point (89 atoms): 1,780 s on 16 vCPUs (AMD EPYC).", "rev-vdW-DF2 relaxation (89 atoms): 902 s on 8 vCPUs (AMD EPYC).", "rev-vdW-DF2 single point (89 atoms): 153 s on 8 vCPUs (AMD EPYC).", "vdW-DF2 relaxation (89 atoms): 1,180 s on 8 vCPUs (AMD EPYC).", "vdW-DF2 single point (89 atoms): 207 s on 8 vCPUs (AMD EPYC)."]}